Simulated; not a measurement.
{"formula": "CmZnAsO", "space_group": "P4/nmm", "property": "Bader charges", "method": {"name": "r²SCAN, with Bader's analysis of the density", "program": "our DFT code", "known_error": "In our tests on over 100 crystals, our DFT code's and VASP's mean charges of an element differed by 0.01 e in the median, and by about 0.3 e at most, in perchlorates, where our DFT code's match a calculation with all the electrons."}, "notes": ["A Bader charge is not an oxidation state: in a salt it's usually smaller, and in an alloy it also counts how the atoms share the space.", "Our own script averages the atoms' charges, and gives any maximum of the density on a bond between two like atoms of a non-metal or metalloid to those atoms.", "The values leave out spin–orbit coupling.", "The remaining notes are on the crystal's structure and ground state.", "Nearly all the compounds of Cm from which the hull is built are copies of like elements' compounds, so a missing competing phase is likelier than usual.", "The gap in r²SCAN is typically 20 to 30% too narrow, by our tests.", "With spin–orbit coupling a gap in r²SCAN is usually too narrow, so it needn't be nearer the real one than the gap without.", "r²SCAN can choose the wrong magnetic order, or give one to a crystal that really has none."], "structure": {"origin_choice": 2, "cell": {"a": 3.996, "c": 8.968}, "sites": [["Cm", "2c", 0.25, 0.25, 0.3684], ["Zn", "2a", 0.75, 0.25, 0], ["As", "2c", 0.25, 0.25, 0.8241], ["O", "2b", 0.75, 0.25, 0.5]], "relaxed_in": "r²SCAN", "starting_structure": "a calculated one, made by putting other elements into a structure from the Materials Project or the Crystallography Open Database, with its cell estimated from like compounds, by learned potentials and a fit to DFT's volumes"}, "values": {"mean_charges_e": {"Cm": 1.98, "Zn": 0.51, "As": -1.17, "O": -1.33}, "mean_basin_volumes_Å3": {"Cm": 18.5, "Zn": 13.8, "As": 27.0, "O": 12.3}}, "ground_state": {"method": "r²SCAN", "program": "our DFT code", "energy_above_hull_meV_per_atom": 0, "magnetic_order": "antiferromagnetic"}, "run_times": {"this_property": ["Our DFT code, r²SCAN single point with Bader charges (8 atoms, 294 k-points, spin-polarised): 2.0 min on 4 vCPUs (Intel Xeon)."]}}